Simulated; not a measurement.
{"formula": "InAlN2", "space_group": "I-42d", "property": "point defect", "of": {"defect": "In on Al's site"}, "method": {"name": "r²SCAN supercell at one k-point, searched from several starting structures in PBEsol, relaxed in VASP, given its energies by single points in our DFT code, corrected for its size, and set against HSE06's band edges", "program": "VASP 6.6.1 for the supercells' structures, with our DFT code for their energies, our DFT code for the band edges and the permittivity, and pydefect 0.10.1 for the correction", "known_error": "This sort of defect wasn't checked systematically, but donors' levels deeper than 0.1 eV were 0.4 eV from measured ones on average, and anion vacancies' 0.6 eV; formation energies were 0.5 eV off for Schottky and Frenkel pairs, nearly all in halides, and a like calculation of neutral oxygen vacancies was 0.8 eV off. All those tests but the oxygen vacancies' had VASP's energies for the supercells, and not our DFT code's. The cells weren't relaxed again in our DFT code, which would usually change the energies only slightly."}, "notes": ["Charges from +2 to −2 were calculated, in a supercell of 80 atoms whose images lie 10.3 Å apart. There, at one mean-value k-point, away from Γ, VASP relaxed twelve defect structures with PBEsol, and then, with r²SCAN, the best at each charge that the defect held. A relaxation stops, often at its first step in the second functional, once it is predicted to gain under 4 meV more in the first or 8 meV in the second, and that gain is counted. One that runs out of steps may have up to 50 meV left. The size correction (after Kumagai and Oba) uses a static permittivity of 10.1 to 10.4 by axis.", "The remaining notes are on the crystal's structure and ground state.", "The gap in r²SCAN is typically 20 to 30% too narrow, by our tests."], "caution": "Some of these results are doubtful; see the notes after them.", "values": {"host_band_gap_eV": 2.54, "stable_charges": null, "transition_levels": null, "formation_energy_with_fermi_level_at_valence_band_top_eV": {"+1": 0.57, "0": 0.35}, "formation_energy_with_fermi_level_in_mid_gap_eV": 0.35, "growth_for_these_energies": {"chemical_potentials_from_elements_at_0_K_eV": {"In": 0.0, "Al": -3.06}, "in_equilibrium_with": ["the phases into which the crystal would decompose, in its place", "elemental In", "solid AlN from the Materials Project"]}}, "structure": {"cell": {"a": 4.707, "c": 9.184}, "sites": [["In", "4a", 0, 0, 0], ["Al", "4b", 0, 0, 0.5], ["N", "8d", 0.2985, 0.25, 0.125]], "relaxed_in": "r²SCAN", "starting_structure": "a calculated one from the Alexandria database"}, "ground_state": {"method": "r²SCAN", "program": "our DFT code", "energy_above_hull_meV_per_atom": 35, "magnetic_order": "none"}, "notes_on_the_results": {"notes": ["Aligned by the mean electrostatic potential, HSE06's valence-band top lies 0.59 eV below r²SCAN's, and its conduction-band bottom 0.11 eV above r²SCAN's, whose gap is 1.84 eV with the supercell's settings. Unless it is said below, a deep level stays put while those edges move, so its depth changes by that edge's shift.", "The formation energies and levels are from single points in our DFT code with r²SCAN, at the same k-point, on the structures that VASP relaxed: the perfect cell's and the defect's at charges of +2, +1 and 0. The elements' energies are our DFT code's too, as the chemical potentials are. The structures, the spins and the orbitals that decide which states count are VASP's. So are r²SCAN's own gap and band edges above.", "It isn't known whether the defect can turn positive.", "At a charge of 0, it has 4 N at 2.11 Å, where Al had 4 N at 1.90 Å.", "By these energies the crystal can't form from N₂ at 1000 K and 1 bar (−1.03 eV for N), so, of the growths that its competing phases allow, the one that needs the least of that gas is taken, whether or not it is the best. These energies put the crystal 35 meV per atom above its competing phases of other formulas, so it is taken as level with them, which narrows the chemical potentials' range or fixes them.", "With the Fermi level at the valence-band top, the formation energy is 1.72 eV at a charge of +2. By these runs that charge is never stable, and in a larger cell the defect may not keep it.", "At a charge of +1, where it isn't stable, the last carriers may be the band's own, which only so small a cell holds near the defect. An electron that might trap itself beside it wasn't sought. Only the nearest neighbours are listed, so longer bonds may be left out. HSE06 often makes so wide a gap too narrow, by a few tenths of an eV or, in the widest, by over 2 eV, so levels may lie further from one edge or both than is given, and one just inside the true gap may be missed. The edges' error also passes into the formation energies of charged states, and of those with a shallow or localised carrier.", "With two or more holes, this defect may have a lower structure than the search found, since the atoms around it can then bond or move in more ways than were tried. So the values that this is likeliest to change aren't given, and the others are for the structures that were found.", "The remaining notes are on the crystal's structure and ground state.", "Another structure of this formula, one from the Materials Project in space group Pna2_1, lies 22 meV per atom below the crystal."]}, "run_times": {"this_property": ["Our DFT code, r²SCAN single point, 5 runs: from 5 s (8 atoms, 5×5×5 k-mesh) to 32 s (80 atoms, 1 k-point, spin-polarised, charged cell) on 4 vCPUs, summing to 97 s.", "Our DFT code, HSE06 single point (8 atoms, 5×5×5 k-mesh): 16 s on 16 vCPUs (AMD EPYC).", "Our DFT code, r²SCAN single point with band energies (8 atoms, 6×6×6 k-mesh, bands at 4 k-points): 7 s on 4 vCPUs (AMD EPYC).", "Our DFT code, r²SCAN DFPT Γ-point phonons, permittivity and Born charges with their ground state (8 atoms, 128 k-points, further k-points of its own for the field's response): 21 s on 16 vCPUs (AMD EPYC).", "pydefect, finite-size charge corrections, 14 runs: 2 to 3 s each on 4 vCPUs, summing to 29 s.", "Its runs, timed or not, include those on the perfect crystal, and any on an element, but not those behind its hull of competing phases."]}}